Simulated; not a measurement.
{"formula": "Na4PtO4", "space_group": "C2/m", "property": "orbital make-up of the electronic states", "method": {"name": "r²SCAN, with Löwdin's projections of the states", "program": "our DFT code", "known_error": "In our tests on 61 crystals, our DFT code and VASP agreed within 0.05 eV on a centre and 1 point on a share nine times in ten, but another choice of orbitals often changes a share by 10 to 60% of itself, and typically moves a centre by 0.1 eV, or by 0.3 for an early metal's d and 0.7 for a metal's p."}, "notes": ["Our DFT code projects the states on free atoms' orbitals, made orthogonal by Löwdin's method, and our own script averages over energy, so counts and shares are approximate.", "A shell's centre is the mean energy of the middle 80% of its filled states, over all its element's atoms, and its marks are the means around their 10% and 90% points. Its count includes its share of the bonds, so a formally empty shell has one too.", "What a shell has below the lowest energy that is counted, as in the 2s bands of N, O and F, is left out, so its count can be short.", "Energies are from the valence-band top, and states are counted down to −12 eV. A shell may have gaps between its marks, so its centre is a mean and needn't be a level. Weight in a distant band can pull a mark far out, and the centre too.", "The shares of the highest filled and the lowest empty state are means over any states that are degenerate with them. Those within 0.3 eV can differ, since a flatter band nearby can outweigh that state.", "The rest of the states lies in shells that aren't named, such as most elements' outer s, or in no orbital, as between the atoms. Most metals' empty p shells aren't projected on, so their neighbours' counts and shares take in part of that weight.", "These states are calculated without spin–orbit coupling, which would split Pt 5d, and could mix or swap the make-up of the band edges.", "The remaining notes are on the crystal's structure and ground state.", "The ground state's two gaps alone don't show whether spin–orbit coupling has inverted the bands.", "The magnetic orders were compared without spin–orbit coupling, which is strong on Pt, and can change which is lowest.", "r²SCAN can choose the wrong magnetic order, or give one to a crystal that really has none."], "caution": "The crystal's structure or ground state is in some doubt; see the notes after the results.", "structure": {"cell": {"a": 10.154, "b": 4.644, "c": 7.077, "beta": 133.97}, "sites": [["Na", "4i", 0.189, 0, 0.5994], ["Na", "4i", 0.3963, 0, 0.1954], ["Pt", "2a", 0, 0, 0], ["O", "4i", 0.0851, 0, 0.8184], ["O", "4i", 0.2457, 0, 0.3297]], "relaxed_in": "r²SCAN", "starting_structure": "a calculated one from the Open Quantum Materials Database"}, "values": {"filled_shells": {"Pt 5d": {"electrons_per_atom": 7.7, "centre_eV": -4.33, "lower_mark_eV": -6.4, "upper_mark_eV": -0.8}, "O 2p": {"electrons_per_atom": 5.1, "centre_eV": -2.77, "lower_mark_eV": -5.7, "upper_mark_eV": -0.8}}, "shares_within_0.3_eV_of_the_valence_band_top_percent": {"O 2p": 65, "Pt 5d": 31, "the rest": 3}, "shares_within_0.3_eV_of_the_conduction_band_bottom_percent": {"O 2p": 56, "Pt 5d": 40, "the rest": 4}, "shares_of_the_highest_filled_state_percent": {"O 2p": 69, "Pt 5d": 29, "the rest": 2}, "shares_of_the_lowest_empty_state_percent": {"O 2p": 57, "Pt 5d": 39, "the rest": 4}}, "ground_state": {"method": "r²SCAN", "program": "our DFT code", "energy_above_hull_meV_per_atom": 27, "magnetic_order": "antiferromagnetic"}, "notes_on_the_results": {"notes": ["The remaining notes are on the crystal's structure and ground state.", "Without a U, the gap in r²SCAN of a compound with moments on an open d shell can be several times too narrow."]}, "run_times": {"this_property": ["Our DFT code, r²SCAN single point with density of states (18 atoms, 126 k-points, 858-point k-mesh for the density of states, spin-polarised): 2.5 min on 16 vCPUs (Intel Xeon)."]}}